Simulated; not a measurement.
{"series": "HfO2 with 2 Al on cation sites and 2 Nb on cation sites, in a cell of 32 formula units, as a (001) film", "what_changes": "the strain", "about": "These values are gathered from the members' own records, and the series may have further members that aren't given here. A pair of members is compared in the methods that have both. The methods disagree on it if two put it in opposite orders, each by more than any stated margin, and it's otherwise too close to tell if one is within that margin. Signs are counted likewise. A percentage is null where the mean size is within the margin. Agreement between methods doesn't show that they're right.", "quantities": [{"quantity": "the monoclinic (P2₁/c) phase's energy over that of the polar phase in the film's named orientation, in meV per formula unit"}, {"quantity": "the tetragonal (P4₂/nmc) phase's energy over that of the polar phase in the film's named orientation, in meV per formula unit"}, {"quantity": "the best-oriented polar phase's energy over that of the polar phase in the film's named orientation, in meV per formula unit"}, {"quantity": "the polar phase's gap, in eV", "methods_and_checks": ["DFT, from structures that the learned potential PET-MAD proposed. Each semilocal functional has its own relaxations, and any other method is a single point on those of r²SCAN+rVV10. A film is a bulk cell, strained from its own composition's stress-free polar phase. The gap counts a defect's level. The nearest checks against measurements follow. The HSE06 gap, against a film of Hf0.5Zr0.5O2: 6% too high on 1 value (mark 10%). This met our marks."], "agreement": {"margin": 0.03, "all methods": {"on_each_pair's_order": {"agree": 0, "disagree": 0, "too_close_to_tell": 1}}}}, {"quantity": "the barrier to uniform reversal by the tetragonal structure, in meV per formula unit"}, {"quantity": "the barrier to uniform reversal across the cation planes, in meV per formula unit"}, {"quantity": "the barrier on the lowest free path found, in meV per formula unit"}, {"quantity": "the polarisation that reverses by the tetragonal structure, in μC/cm²", "methods_and_checks": ["DFT, from structures that the learned potential PET-MAD proposed. Each semilocal functional has its own relaxations, and any other method is a single point on those of r²SCAN+rVV10. A film is a bulk cell, strained from its own composition's stress-free polar phase. The nearest checks against measurements follow, for r²SCAN+rVV10. The polarisation by the tetragonal route, against spontaneous ones inferred from Y-doped HfO2 films: 12% off on 3 values (mark 20%). This met our marks. That polarisation, against √3 times the remanent one of (111) HfO2 films with Ce, Y or Zr: 2.1 times as large on 5 values (mark 20%); the changes are 46% off; 2 of 2 go the right way. This missed our marks. A remanent value counts only the part of a film that is polar and switches."], "agreement": {"margin": 0.3, "all methods": {"on_each_pair's_order": {"agree": 1, "disagree": 0}}}}, {"quantity": "the polarisation that reverses across the cation planes, in μC/cm²", "methods_and_checks": ["DFT, from structures that the learned potential PET-MAD proposed. Each semilocal functional has its own relaxations, and any other method is a single point on those of r²SCAN+rVV10. A film is a bulk cell, strained from its own composition's stress-free polar phase. The nearest checks against measurements follow, for r²SCAN+rVV10. The polarisation by the tetragonal route, against spontaneous ones inferred from Y-doped HfO2 films: 12% off on 3 values (mark 20%). This met our marks. That polarisation, against √3 times the remanent one of (111) HfO2 films with Ce, Y or Zr: 2.1 times as large on 5 values (mark 20%); the changes are 46% off; 2 of 2 go the right way. This missed our marks. A remanent value counts only the part of a film that is polar and switches."], "agreement": {"margin": 0.3, "all methods": {"on_each_pair's_order": {"agree": 1, "disagree": 0}}}}]}